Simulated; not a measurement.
{"formula": "C12H7BrN2O2S", "space_group": "P-1", "property": "effective masses", "method": {"name": "r²SCAN+rVV10 without spin–orbit coupling or phonons, as the bare bands' conductivity masses, averaged over each edge's carriers at 300 K", "program": "The DFT code and BoltzTraP2 26.3.1"}, "notes": ["A carrier's mass is the harmonic mean over directions.", "The distance to the next band is the least at one k-point, among the states within 0.1 eV of the edge.", "A density-of-states mass gives the effective density of states at 300 K, and can lie under the conductivity mass where a band isn't parabolic.", "Values are capped at 50 mₑ. A heavier mass is only rough, and the interpolation's noise can make it far too light.", "Coordinates of k are in the reciprocal axes of the conventional cell.", "The remaining notes are on the crystal's structure and ground state.", "In a crystal of molecules, the gap in r²SCAN+rVV10 was typically 35 to 45% narrower than by G₀W₀ in our tests."], "structure": {"cell": {"a": 7.246, "b": 8.568, "c": 9.646, "alpha": 108.58, "beta": 93.43, "gamma": 96.13}, "sites": [["C", "2i", 0.0792, 0.3697, 0.0996], ["C", "2i", 0.1506, 0.833, 0.9729], ["C", "2i", 0.1541, 0.1017, 0.3419], ["C", "2i", 0.1655, 0.9469, 0.3592], ["C", "2i", 0.2193, 0.7409, 0.8484], ["C", "2i", 0.2259, 0.2492, 0.4529], ["C", "2i", 0.2477, 0.9466, 0.492], ["C", "2i", 0.2782, 0.8066, 0.5459], ["C", "2i", 0.3093, 0.2469, 0.5865], ["C", "2i", 0.3164, 0.0942, 0.6043], ["C", "2i", 0.3873, 0.0524, 0.7337], ["C", "2i", 0.395, 0.7841, 0.7873], ["H", "2i", 0.0863, 0.107, 0.2404], ["H", "2i", 0.1102, 0.8327, 0.2722], ["H", "2i", 0.2225, 0.9494, 0.0472], ["H", "2i", 0.2155, 0.3675, 0.4366], ["H", "2i", 0.3662, 0.3603, 0.6736], ["H", "2i", 0.455, 0.6738, 0.7265], ["H", "2i", 0.4966, 0.8605, 0.8779], ["O", "2i", 0.2408, 0.6579, 0.4846], ["O", "2i", 0.4525, 0.1428, 0.8548], ["N", "2i", 0.0184, 0.2298, 0.9973], ["N", "2i", 0.3628, 0.8788, 0.6892], ["S", "2i", 0.0621, 0.5663, 0.761], ["Br", "2i", 0.2999, 0.5047, 0.099]], "relaxed_in": "r²SCAN+rVV10", "starting_structure": "a measured one from the Crystallography Open Database"}, "values": {"electron_mass_mₑ": 7.1, "electron_masses_by_direction_mₑ": {"at 7° from b": 3.8, "along a": 6.6, "normal to the ab plane": "over 50"}, "electron_density_of_states_mass_mₑ": 7.0, "effective_density_of_conduction_states_at_300_K_per_cm3": 4.7e+20, "conduction_bottom_at": "zone-boundary point k = (0, 0.5, 0)", "distance_to_the_next_conduction_band_eV": 0.13, "hole_mass_mₑ": 13, "hole_masses_by_direction_mₑ": {"at 16° from [11−1]": 5.3, "at 12° from [101]": 28, "at 14° from [1−1−1]": "over 50"}, "hole_density_of_states_mass_mₑ": 11, "effective_density_of_valence_states_at_300_K_per_cm3": 9e+20, "valence_top_at": "zone-boundary point k = (0.5, −0.5, 0)", "distance_to_the_next_valence_band_eV": 0.15}, "ground_state": {"method": "r²SCAN+rVV10", "program": "dft", "energy_above_hull_meV_per_atom": 292, "magnetic_order": "none"}, "notes_on_the_results": {"notes": ["Electrons, whose edge lies at the zone-boundary point k = (0, 0.5, 0): 3.81 mₑ at 7° from b, 6.62 along a and 84 normal to the ab plane, with a harmonic mean of 7.05. Their density-of-states mass, with all bands and valleys, is 7.02 mₑ. At the edge's own wavevector, the next band lies 0.31 eV higher. Among the states within 0.1 eV of the edge, that vertical distance falls to about 0.13 eV.", "Holes, whose edge lies at the zone-boundary point k = (0.5, −0.5, 0): 5.34 mₑ at 16° from [11−1], 27.7 at 12° from [101] and 87 at 14° from [1−1−1], with a harmonic mean of 12.8. Their density-of-states mass, with all bands and valleys, is 10.9 mₑ. At the edge's own wavevector, the next band lies 0.38 eV lower. Among the states within 0.1 eV of the edge, that vertical distance falls to about 0.15 eV."], "on_the_method": {"known_error": "We have no test on crystals of molecules or on bands as narrow as its electrons' and holes', whose masses depend strongly on the functional, and whose real carriers often hop as small polarons."}}, "run_times": {"this_property": ["r²SCAN+rVV10 single point with band energies, 5 runs (50 atoms, 24 k-points): from 9 s (bands at 2 k-points) to 1.8 min (bands at 320 k-points) on 16 vCPUs, summing to 3.7 min.", "BoltzTraP2, band interpolation and Boltzmann transport (50 atoms, 4 bands, 320 irreducible k-points): 3 s on 4 vCPUs (AMD EPYC).", "Together these used 59 vCPU-minutes."]}}